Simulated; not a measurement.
{"formula": "K3AlF6", "space_group": "I4/m", "property": "orbital make-up of the electronic states", "method": {"name": "r²SCAN, with Löwdin's projections of the states", "program": "our DFT code", "known_error": "In our tests on 61 crystals, our DFT code and VASP agreed within 0.05 eV on a centre and 1 point on a share nine times in ten, but another choice of orbitals often changes a share by 10 to 60% of itself, and typically moves a centre by 0.1 eV, or by 0.3 for an early metal's d and 0.7 for a metal's p."}, "notes": ["Our DFT code projects the states on free atoms' orbitals, made orthogonal by Löwdin's method, and our own script averages over energy, so counts and shares are approximate.", "A shell's centre is the mean energy of the middle 80% of its filled states, over all its element's atoms, and its marks are the means around their 10% and 90% points. Its count includes its share of the bonds, so a formally empty shell has one too.", "What a shell has below the lowest energy that is counted, as in the 2s bands of N, O and F, is left out, so its count can be short.", "Energies are from the valence-band top, and states are counted down to −12 eV, or −17 for K 3p. A shell may have gaps between its marks, so its centre is a mean and needn't be a level. Weight in a distant band can pull a mark far out, and the centre too.", "The shares of the highest filled and the lowest empty state are means over any states that are degenerate with them. Those within 0.3 eV can differ, since a flatter band nearby can outweigh that state.", "The remaining notes are on the crystal's structure and ground state.", "The gap of a halide in r²SCAN is typically 25 to 35% too narrow, by our tests."], "caution": "Some of these results are doubtful; see the notes after them.", "values": {"filled_shells": {"K 3p": {"electrons_per_atom": 6.0, "centre_eV": -9.71, "lower_mark_eV": -10.0, "upper_mark_eV": -9.2}, "Al 3p": {"electrons_per_atom": 0.5, "centre_eV": -2.58, "lower_mark_eV": -4.1, "upper_mark_eV": -1.9}, "F 2p": {"electrons_per_atom": 5.8, "centre_eV": -1.28, "lower_mark_eV": -2.9, "upper_mark_eV": -0.2}}, "shares_within_0.3_eV_of_the_valence_band_top_percent": {"F 2p": 99, "the rest": 1}, "shares_within_0.3_eV_of_the_conduction_band_bottom_percent": {"F 2p": 1, "the rest": 98}, "shares_of_the_highest_filled_state_percent": {"F 2p": 99, "the rest": 1}, "shares_of_the_lowest_empty_state_percent": {"the rest": 100}}, "structure": {"cell": {"a": 13.263, "c": 8.573}, "sites": [["K", "2a", 0, 0, 0], ["K", "4d", 0, 0.5, 0.25], ["K", "8h", 0.2373, 0.4108, 0], ["K", "16i", 0.1044, 0.2172, 0.228], ["Al", "2b", 0, 0, 0.5], ["Al", "8h", 0.0925, 0.696, 0], ["F", "4e", 0, 0, 0.2908], ["F", "8h", 0.0364, 0.3529, 0], ["F", "8h", 0.0405, 0.8208, 0], ["F", "8h", 0.1416, 0.571, 0], ["F", "8h", 0.2195, 0.7495, 0], ["F", "8h", 0.3763, 0.5619, 0], ["F", "16i", 0.0938, 0.6976, 0.2125]], "relaxed_in": "r²SCAN", "starting_structure": "a calculated one from the Materials Project"}, "ground_state": {"method": "r²SCAN", "program": "our DFT code", "energy_above_hull_meV_per_atom": 0, "magnetic_order": "none"}, "notes_on_the_results": {"notes": ["The highest energy at which K 3p holds most of the states is −8.82 eV, and the next band begins 4.75 eV above that.", "The rest of the states lies in shells that aren't named, such as most elements' outer s, or in no orbital, as between the atoms. At the conduction-band bottom it is so large that the named shells are a poor description. Most metals' empty p shells aren't projected on, so their neighbours' counts and shares take in part of that weight."]}, "run_times": {"this_property": ["Our DFT code, r²SCAN single point with density of states (50 atoms, 4×4×4 k-mesh, 8×8×8 k-mesh for the density of states): 2.1 min on 16 vCPUs (AMD EPYC)."]}}